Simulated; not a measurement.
{"formula": "NiIr3", "space_group": "P-6m2", "property": "magnetic ground state among collinear orders", "method": {"name": "r²SCAN", "program": "dft", "known_error": "On metals of V to Ni other than oxides and halides in our tests, it told rightly whether a magnet has a net moment or is an antiferromagnet in 82 of 96, made strong magnets' net moments 14% too large on average, and gave moments to 13 of 22 that have no magnetic order. Its competing phases and elements may have used any of our builds. Put on one zero, their energies agreed within 0.13 meV per atom in nine of ten, but about one magnetic run in fifty ended in another state."}, "notes": ["The moments are spins alone, and a site's is that within a sphere whose radius is about 0.4 of its atom's shortest bond.", "A label such as Ir2 counts that element's sites, in the structure's order.", "The values with spin–orbit coupling rest on a further run, with no atom moved and the spins started along c. All the others leave it out.", "Plain r²SCAN's moments in the antiferromagnetic metals that we tested were about right where the measured ones are large, but 1 to 2 μB too high where those are about 2 μB or less. Plain r²SCAN also gives moments, small or large, to many metals that have no magnetic order."], "caution": "Some of these results are doubtful; see the notes after them.", "values": {"magnetic_order": "antiferromagnetic", "kind_of_order_is_decided_in_this_method": true, "net_moment_μB_per_formula_unit": 0.0, "site_moments_μB": {"Ni": [0.82, -0.82], "Ir2": [0.27, -0.27]}, "with_spin_orbit": {"sizes_of_spin_moments_μB": {"Ni": 0.8, "Ir": {"from": 0.0, "to": 0.25}}}, "without_it_on_the_same_k_points": {"sizes_of_spin_moments_μB": {"Ni": 0.83, "Ir": {"from": 0.0, "to": 0.27}}}, "list_of_orders": [{"order": "the ground state's order (spins opposed in none of the Ni–Ni pairs at 2.71 Å, none at 4.69 Å and all at 8.51 Å)", "energy_meV_per_magnetic_atom": -31}, {"order": "parallel spins", "energy_meV_per_magnetic_atom": 0}, {"order": "spins opposed in 1/3 of the Ni–Ni pairs at 2.71 Å, 2/3 at 4.69 Å and all at 8.51 Å", "energy_meV_per_magnetic_atom": 0.7}, {"order": "spins opposed in 2/3 of the Ni–Ni pairs at 2.71 Å, 2/3 at 4.69 Å and none at 8.51 Å (0.5 μB on Ni)", "energy_meV_per_magnetic_atom": 18.6}]}, "structure": {"cell": {"a": 2.705, "c": 8.523}, "sites": [["Ni", "1a", 0, 0, 0], ["Ir", "1b", 0, 0, 0.5], ["Ir", "2h", "1/3", "2/3", 0.24]], "relaxed_in": "r²SCAN", "starting_structure": "a calculated one from the Alexandria database"}, "ground_state": {"method": "r²SCAN", "program": "dft", "energy_above_hull_meV_per_atom": 86}, "notes_on_the_results": {"notes": ["By their coarse meshes of k-points, the list's energies can be several meV off.", "Another structure of this formula, one from the Materials Project in space group I4/mmm, lies 67 meV per atom below the crystal.", "Spins are parallel out to 8.12 Å, and opposed in all of the Ni–Ni pairs at 8.52 Å and in all at 8.94 Å. The spins form alternating (001) layers, 8.5 Å apart.", "This is the lowest state found from seven collinear starts. The list's distances and energies, per Ni, are from rougher runs with fewer k-points, on the structure relaxed from parallel spins. With the two compared states relaxed and with the full k-points, this state lies 33 meV per Ni below parallel spins. The list leaves out further states, from +19.2 up."]}}